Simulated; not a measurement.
{"formula": "TaO(PO4)", "space_group": "P4/n", "property": "electric field gradients and quadrupole couplings", "method": {"name": "r²SCAN", "program": "dft", "known_error": "In our tests on 74 crystals, 83 quadrupole couplings of various elements lay typically 10% from the measured ones, and within 25% four times in five, though small ones can be far off."}, "notes": ["The gradients are for atoms at rest. Vzz is the tensor's principal value of largest size. A coupling is the size of eQVzz/h, for the isotope's tabulated quadrupole moment Q (Stone, IAEA, INDC(NDS)-0833, 2021). A site's number counts its element's sites in the structure's order.", "Spin–orbit coupling is left out, which can move the gradients at and beside Ta. In our tests it moved some heavy elements' by next to nothing, and Bi's in Bi₂Se₃ by over half.", "The remaining notes are on the crystal's structure and ground state.", "In a wide-gap oxide of Ti, V, Nb, Ta, Mo or W, the gap in r²SCAN is typically 0 to 15% below the measured edge of absorption, by our tests."], "caution": "The crystal's structure or ground state is in some doubt; see the notes after the results.", "structure": {"origin_choice": 2, "cell": {"a": 6.447, "c": 3.998}, "sites": [["Ta", "2c", 0.25, 0.25, 0.2677], ["P", "2a", 0.25, 0.75, 0], ["O", "2c", 0.25, 0.25, 0.7206], ["O", "8g", 0.0557, 0.738, 0.7821]], "relaxed_in": "r²SCAN", "starting_structure": "a calculated one from the Materials Project"}, "values": {"sites": {"Ta": {"Vzz_1e21_V_per_m2": -10.8, "asymmetry": 0.0, "isotope": "181Ta", "quadrupole_coupling_size_MHz": 824, "highest_NQR_line_MHz": 177}, "P": {"Vzz_1e21_V_per_m2": 1.61, "asymmetry": 0.0}, "O1": {"Vzz_1e21_V_per_m2": 0.4, "asymmetry": 0.0, "Vzz_axis": "along c (towards a neighbouring Ta)", "isotope": "17O", "quadrupole_coupling_size_MHz": 0.249, "highest_NQR_line_MHz": 0.075}, "O2": {"Vzz_1e21_V_per_m2": 10.2, "asymmetry": 0.03, "Vzz_axis": "towards a neighbouring P", "isotope": "17O", "quadrupole_coupling_size_MHz": 6.32, "highest_NQR_line_MHz": 1.9}}}, "ground_state": {"method": "r²SCAN", "program": "dft", "energy_above_hull_meV_per_atom": 20, "magnetic_order": "none"}, "notes_on_the_results": {"notes": ["By Löwdin's projections, O1's p orbital along the axis of Vzz holds 1.62 electrons, and the two across it 1.64 each on average; O2's p orbital along the axis of Vzz holds 1.54 electrons, and the two across it 1.77 each on average. These counts move charge from anions to cations, so they compare only between sites with like neighbours, and to about 0.03 electron. In our tests such counts followed large changes of a gradient, but not always those of about 10%.", "The remaining notes are on the crystal's structure and ground state.", "The crystal lies 20 meV per atom above another structure of this formula, one from the Materials Project in space group Pnma."]}, "run_times": {"this_property": ["r²SCAN single point with electric field gradients (14 atoms, 216 k-points): 8 s on 4 vCPUs (AMD EPYC).", "r²SCAN single point (14 atoms, 216 k-points): 12 s on 4 vCPUs (AMD EPYC).", "Together these used 80 vCPU-seconds."]}}